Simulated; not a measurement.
{"material": "amorphous SiO₂/largely crystalline HfO₂ with an oxide layer of 75% Nd and 25% Sr", "family": "dipole layers between amorphous silica and largely crystalline hafnia", "design": {"dopant": "Nd", "codopant": "Sr", "share": 25}, "added_cations_1e14_per_cm2": {"Nd": 5.44, "Sr": 1.81}, "method": "Learned potentials made this structure. NEP89 quenched the two films, and PET-MAD relaxed them, and then, with every mass set to 25 u, melted the middle of the stack at 5000 K, held it at 3200 K for 4.5 ps, cooled it to 1400 K in 9 ps and then to 100 K, and relaxed it. r²SCAN in our DFT code at 500 eV (PAW, Γ point, dipole correction) then relaxed it for up to 12 steps, towards 0.12 eV/Å. Atoms tagged 0 stayed where the potentials put them, and those tagged 2 moved as one body. The undoped stacks' and crystalline oxides' values were calculated beforehand in our DFT code, with the same PAW files. A threshold shift is the vacuum step of a blank, which is the same stack with a layer of HfO₂, less this stack's. The learned potential is poor for open 4f shells, so it melted La in place of Nd, and only the DFT relaxation tells the two apart. There Nd is trivalent, with its 4f electrons held in the core, so their levels are left out of the gap.", "check_against_measurements": "This method missed its check: for six elements, differences between mean shifts were 0.32 V off, where 0.25 was allowed and predicting no change gives 0.44. That supports a large change's direction, and not its size. The other quantities are unchecked. No measured shift was compared for Nd. Measured with Sr alone, in other stacks: the most negative of five caps of unknown dose (Kirsch et al., Applied Physics Letters, 2008), whose shifts were 0.25 to 0.6 V in size (Sivasubramani et al., VLSI Symposium 2007).", "limits": "There is no silicon channel, gate metal or fixed charge, and the layer was put at the interface by hand. The potentials have no explicit long-range electrostatics. PET-MAD's energies favour large dipoles more than r²SCAN's do, so it probably exaggerates differences between layers. The slab's free faces can set its gap. The melt's height is fixed by an assumed volume for each oxide, which the added thickness mostly repeats.", "note": "This is one small glass. Its step scatters from glass to glass by 0.6 to 1.2 V, depending on the layer, so only the mean of many is a prediction. A state's shares are as our DFT code divides it among the atoms, and another division would give other shares.", "caution": "Some of these results are doubtful; see the notes after them.", "zero_of_the_shifts": "The blank only adds HfO₂ to HfO₂, which should shift nothing, yet its vacuum step lies 0.26 ± 0.05 V from that of the stack with no layer, for an unknown cause. So the zero of these shifts is unsure by about that much, and those from the blank were mostly more negative than the measured ones.", "threshold_shift_of_all_cells_V": {"mean": -0.916, "standard_error": 0.079, "cells": 127, "mean_from_the_stack_with_no_layer": -0.652}, "r2SCAN": {"vacuum_step_hafnia_less_silica_eV": 1.388, "slab_gap_eV": 2.817, "highest_filled_state_shares": {"O": 0.95, "Si": 0.0, "Hf": 0.04, "Nd": 0.0, "Sr": 0.0}, "lowest_empty_state_shares": {"O": 0.73, "Si": 0.25, "Hf": 0.0, "Nd": 0.02, "Sr": 0.01}, "threshold_shift_V": -2.665, "largest_force_left_eV_per_angstrom": 0.096, "dopants": {"Nd": {"effective_coordination_number": 5.23, "oxygen_bond_angstrom": 2.359, "share_of_its_oxygens_on_Si": 0.43, "share_of_its_oxygens_on_Hf": 0.57}, "Sr": {"effective_coordination_number": 4.58, "oxygen_bond_angstrom": 2.502, "share_of_its_oxygens_on_Si": 0.82, "share_of_its_oxygens_on_Hf": 0.36}}, "Si_O_Si_bridges": 41, "oxygens_on_one_Si": 14, "O_O_bonds": 0}, "structure_from_the_learned_potentials": {"cell_angstrom": [10.5, 10.5, 29.0], "elements": "O O O O O O Si O Si Si Si O O O O O Si Si Si O O O O O O Si Si Si O O O Si O O O O Si O O O O Si O O O O Si Si O O Si Si O O Si O O O O O Si Si Si Si O O O Si O O O Si O O Hf O O Hf Hf Hf O O O Hf O O O O Hf O O O Hf O O Hf O O O O Hf O Hf O O Hf O O O O O O Hf Hf Hf O Hf Hf O O O Hf Hf O Hf O O O Hf O Hf O O O O O O O O Hf Hf O O Hf Nd Nd O O O Sr O Nd O O O O Nd O Nd Sr Nd O O", "tags": "0100011001001011101011011001110111101000011011110111000011000001101010102222111211211221221221212221112212222111221111111222111212112121212222111111111111111111111", "positions_angstrom": [[2.609, 7.785, 8.179], [5.928, 5.966, 11.509], [5.663, 5.964, 8.396], [4.306, 8.141, 6.231], [8.296, 1.01, 6.067], [3.453, 6.302, 16.339], [8.2, 0.131, 11.155], [8.242, 5.737, 7.391], [5.286, 4.387, 8.33], [8.817, 3.097, 11.105], [10.488, 8.053, 6.345], [6.395, 3.799, 7.32], [4.968, 0.568, 10.616], [2.153, 3.563, 5.611], [5.134, 3.941, 9.888], [1.279, 9.61, 9.468], [1.846, 5.634, 10.861], [8.825, 5.439, 5.904], [1.282, 8.05, 9.012], [3.838, 4.085, 7.668], [7.233, 10.092, 9.953], [3.422, 5.834, 10.746], [0.274, 1.742, 5.901], [1.148, 1.747, 9.564], [8.231, 5.11, 15.708], [6.728, 1.001, 6.398], [0.624, 3.317, 6.145], [4.65, 7.374, 16.17], [7.776, 6.704, 9.696], [9.788, 0.049, 10.661], [6.477, 1.127, 8.025], [5.85, 0.135, 9.255], [1.202, 5.325, 12.332], [8.222, 9.679, 12.43], [4.261, 3.941, 12.355], [6.797, 8.0, 7.415], [0.516, 3.244, 9.205], [1.538, 8.068, 5.827], [9.853, 0.628, 8.095], [2.889, 5.972, 6.156], [6.051, 10.086, 5.974], [0.595, 3.946, 13.087], [3.127, 0.276, 12.544], [4.785, 4.361, 5.251], [7.222, 9.257, 15.406], [1.446, 4.273, 10.042], [4.636, 10.244, 12.255], [0.249, 0.362, 9.408], [9.567, 6.902, 5.607], [9.468, 3.146, 9.612], [9.629, 5.767, 15.256], [7.519, 5.987, 11.138], [9.976, 4.324, 5.575], [4.895, 9.647, 8.295], [7.15, 6.618, 8.208], [6.222, 2.207, 5.414], [10.152, 4.527, 14.245], [1.148, 7.048, 10.327], [7.487, 4.775, 5.142], [0.604, 3.731, 7.699], [3.409, 4.463, 6.134], [5.507, 8.925, 6.977], [6.265, 3.812, 5.7], [4.721, 4.908, 11.221], [4.407, 8.802, 15.434], [0.049, 7.833, 7.996], [10.108, 3.112, 12.088], [2.859, 7.511, 6.595], [7.93, 4.416, 11.204], [9.984, 9.557, 5.996], [8.278, 6.846, 12.224], [9.77, 0.587, 6.488], [8.883, 3.76, 21.844], [1.89, 9.011, 21.851], [7.133, 10.425, 22.33], [3.633, 1.365, 23.858], [0.168, 10.177, 20.145], [3.632, 1.015, 18.372], [1.895, 3.499, 19.756], [5.385, 2.512, 23.432], [1.841, 7.391, 18.252], [5.511, 0.206, 13.591], [3.639, 9.056, 23.81], [0.227, 0.961, 18.449], [3.697, 7.672, 19.981], [1.886, 6.289, 22.042], [7.136, 6.616, 23.854], [0.07, 7.636, 19.982], [7.135, 5.174, 22.328], [1.886, 3.761, 21.847], [9.091, 4.72, 18.159], [5.388, 3.758, 21.845], [3.634, 10.424, 22.333], [7.098, 7.708, 19.571], [8.885, 9.009, 21.848], [5.62, 0.037, 15.679], [0.136, 6.615, 23.856], [5.384, 1.037, 22.044], [7.135, 1.366, 23.854], [0.173, 2.384, 19.917], [0.176, 6.158, 18.468], [0.15, 4.932, 20.201], [8.884, 2.512, 23.429], [3.636, 3.807, 23.804], [3.6, 4.925, 20.24], [1.887, 7.76, 23.434], [1.886, 1.039, 22.043], [0.134, 1.367, 23.856], [3.637, 6.614, 23.854], [5.388, 2.136, 18.261], [8.904, 10.144, 18.216], [5.023, 7.578, 17.801], [0.135, 10.426, 22.332], [3.636, 5.174, 22.328], [8.872, 8.716, 19.682], [9.18, 7.518, 17.842], [5.387, 3.583, 19.734], [3.539, 6.195, 18.574], [7.148, 4.87, 20.139], [1.928, 4.862, 18.264], [3.593, 2.397, 19.93], [5.386, 7.761, 23.43], [1.885, 2.512, 23.432], [0.134, 9.057, 23.807], [5.391, 8.823, 19.611], [3.693, 10.205, 20.043], [7.149, 2.387, 20.0], [8.885, 1.036, 22.042], [1.862, 8.8, 19.709], [5.384, 9.009, 21.845], [7.101, 1.0, 18.536], [7.066, 10.179, 20.153], [5.386, 6.286, 22.039], [0.477, 9.516, 14.17], [7.133, 9.058, 23.804], [5.134, 4.872, 18.191], [7.135, 3.809, 23.806], [3.823, 0.992, 16.186], [0.132, 3.808, 23.803], [0.135, 5.176, 22.329], [8.886, 7.761, 23.433], [8.886, 6.288, 22.042], [1.919, 2.215, 18.005], [8.868, 3.569, 19.78], [7.128, 6.086, 17.744], [9.384, 9.212, 16.066], [1.665, 2.93, 13.709], [0.319, 5.743, 16.342], [1.856, 10.158, 18.151], [2.368, 4.266, 15.992], [5.939, 6.686, 15.491], [10.176, 8.274, 12.573], [7.965, 1.747, 11.354], [5.497, 10.142, 17.953], [9.479, 7.22, 14.566], [4.945, 8.711, 12.01], [6.497, 7.981, 13.587], [7.099, 1.319, 16.333], [2.001, 0.58, 14.783], [3.147, 2.238, 11.23], [8.811, 2.813, 16.076], [10.491, 1.045, 16.26], [8.874, 2.136, 18.202]]}, "structure_after_r2SCAN": {"cell_angstrom": [10.5, 10.5, 29.0], "elements": "O O O O O O Si O Si Si Si O O O O O Si Si Si O O O O O O Si Si Si O O O Si O O O O Si O O O O Si O O O O Si Si O O Si Si O O Si O O O O O Si Si Si Si O O O Si O O O Si O O Hf O O Hf Hf Hf O O O Hf O O O O Hf O O O Hf O O Hf O O O O Hf O Hf O O Hf O O O O O O Hf Hf Hf O Hf Hf O O O Hf Hf O Hf O O O Hf O Hf O O O O O O O O Hf Hf O O Hf Nd Nd O O O Sr O Nd O O O O Nd O Nd Sr Nd O O", "tags": "0100011001001011101011011001110111101000011011110111000011000001101010102222111211211221221221212221112212222111221111111222111212112121212222111111111111111111111", "positions_angstrom": [[2.609, 7.785, 8.179], [5.919, 6.148, 11.41], [5.663, 5.964, 8.396], [4.306, 8.141, 6.231], [8.296, 1.01, 6.067], [3.25, 6.947, 15.925], [8.172, 0.312, 11.182], [8.242, 5.737, 7.391], [5.286, 4.387, 8.33], [8.827, 3.289, 11.097], [10.488, 8.053, 6.345], [6.395, 3.799, 7.32], [4.8, 0.751, 10.445], [2.153, 3.563, 5.611], [5.132, 4.006, 9.903], [1.28, 9.709, 9.398], [1.856, 5.789, 10.809], [8.825, 5.439, 5.904], [1.284, 8.141, 8.991], [3.838, 4.085, 7.668], [7.143, 10.233, 10.053], [3.429, 5.944, 10.628], [0.274, 1.742, 5.901], [1.078, 1.861, 9.604], [8.026, 5.544, 15.452], [6.728, 1.001, 6.398], [0.624, 3.317, 6.145], [4.465, 7.976, 15.755], [7.824, 6.739, 9.645], [9.747, 0.113, 10.637], [6.477, 1.127, 8.025], [5.782, 0.2, 9.254], [1.241, 5.542, 12.278], [8.255, 9.938, 12.5], [4.27, 4.171, 12.374], [6.797, 8.0, 7.415], [0.473, 3.361, 9.232], [1.538, 8.068, 5.827], [9.853, 0.628, 8.095], [2.889, 5.972, 6.156], [6.051, 10.086, 5.974], [0.506, 4.256, 13.047], [2.986, 0.511, 12.433], [4.785, 4.361, 5.251], [6.974, 9.681, 15.181], [1.416, 4.433, 9.992], [4.477, 10.469, 12.096], [0.24, 0.45, 9.422], [9.567, 6.902, 5.607], [9.407, 3.343, 9.573], [9.42, 6.204, 14.994], [7.522, 6.159, 11.137], [9.976, 4.324, 5.575], [4.895, 9.647, 8.295], [7.15, 6.618, 8.208], [6.222, 2.207, 5.414], [9.829, 4.974, 13.865], [1.136, 7.199, 10.32], [7.487, 4.775, 5.142], [0.604, 3.731, 7.699], [3.409, 4.463, 6.134], [5.507, 8.925, 6.977], [6.265, 3.812, 5.7], [4.73, 5.071, 11.188], [4.18, 9.404, 15.033], [0.049, 7.833, 7.996], [10.183, 3.29, 11.993], [2.859, 7.511, 6.595], [7.947, 4.595, 11.305], [9.984, 9.557, 5.996], [8.233, 7.16, 12.106], [9.77, 0.587, 6.488], [8.752, 4.508, 21.364], [1.759, 9.758, 21.371], [7.002, 11.172, 21.849], [3.502, 2.112, 23.378], [0.069, 10.913, 19.635], [3.531, 1.722, 17.944], [1.754, 4.208, 19.309], [5.254, 3.259, 22.952], [1.721, 8.114, 17.792], [5.504, 0.602, 13.198], [3.508, 9.804, 23.329], [0.069, 1.676, 17.969], [3.56, 8.397, 19.537], [1.755, 7.037, 21.561], [7.005, 7.363, 23.373], [-0.053, 8.361, 19.524], [7.004, 5.922, 21.848], [1.755, 4.509, 21.367], [8.905, 5.626, 17.873], [5.257, 4.506, 21.365], [3.504, 11.171, 21.853], [6.974, 8.429, 19.094], [8.754, 9.756, 21.367], [5.473, 0.56, 15.317], [0.006, 7.363, 23.376], [5.253, 1.785, 21.564], [7.004, 2.114, 23.374], [0.014, 3.105, 19.41], [0.065, 6.849, 18.018], [0.078, 5.643, 19.744], [8.753, 3.26, 22.949], [3.506, 4.554, 23.323], [3.491, 5.637, 19.774], [1.756, 8.508, 22.953], [1.755, 1.786, 21.563], [0.004, 2.114, 23.376], [3.506, 7.361, 23.374], [5.274, 2.84, 17.791], [8.765, 10.889, 17.772], [4.893, 8.248, 17.357], [0.004, 11.173, 21.852], [3.505, 5.922, 21.847], [8.749, 9.428, 19.221], [9.072, 8.256, 17.369], [5.26, 4.303, 19.265], [3.39, 6.905, 18.143], [6.95, 5.604, 19.646], [1.82, 5.556, 17.829], [3.467, 3.109, 19.46], [5.255, 8.509, 22.949], [1.754, 3.259, 22.951], [0.004, 9.804, 23.327], [5.261, 9.517, 19.175], [3.532, 10.919, 19.562], [7.047, 3.106, 19.52], [8.754, 1.783, 21.561], [1.733, 9.525, 19.222], [5.253, 9.757, 21.364], [6.987, 1.714, 18.08], [6.931, 10.905, 19.681], [5.255, 7.034, 21.559], [0.404, 9.84, 14.03], [7.002, 9.805, 23.324], [4.96, 5.538, 17.68], [7.004, 4.556, 23.325], [3.768, 1.682, 15.77], [0.001, 4.556, 23.322], [0.004, 5.924, 21.849], [8.755, 8.509, 22.952], [8.755, 7.036, 21.562], [1.804, 2.902, 17.521], [8.733, 4.314, 19.31], [6.965, 6.78, 17.37], [9.14, 9.828, 15.684], [1.548, 3.316, 13.786], [0.199, 6.167, 15.944], [1.717, 10.86, 17.566], [2.67, 4.645, 15.742], [5.73, 7.202, 15.107], [10.188, 8.532, 12.509], [7.992, 1.932, 11.342], [5.359, 10.829, 17.524], [9.213, 7.692, 14.382], [4.804, 8.939, 11.866], [6.495, 8.389, 13.348], [6.968, 1.845, 15.834], [1.835, 0.933, 14.784], [3.096, 2.492, 11.258], [8.618, 3.256, 15.467], [10.29, 1.601, 15.785], [8.732, 2.934, 17.643]]}, "notes_on_the_results": {"known_limit": "Where our DFT code holds a lanthanide's 4f shell in the core, it uses pslibrary's PAW files with an added f projector. That projector was set by agreement with VASP, so a repeat in VASP isn't wholly independent. "}, "run_times": ["melt and quench of 2 cells with the learned potential PET-MAD, 64 runs (163 atoms): 2,033 to 6,012 s each on 4 vCPUs (AMD EPYC, Intel Xeon).", "r²SCAN relaxation in our DFT code, 127 runs (163 atoms): 137 to 803 s each on 16 vCPUs (AMD EPYC, Intel Xeon).", "HSE06 single point in our DFT code, 4 runs (163 atoms): 498 to 912 s each on 16 vCPUs (AMD EPYC, Intel Xeon)."]}